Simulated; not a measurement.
{"formula": "Pd3Sn", "space_group": "Pm-3m", "property": "relaxed structure and ground state", "method": {"name": "PBEsol", "program": "dft", "in_general": "The crystal is relaxed with density functional theory in a plane-wave PAW code, using PBEsol, a GGA functional, with spin. DFT starts from a learned potential's guess (PET-MAD or PET-OMat) where that lies near the starting structure, and from the starting structure too where the guess goes far. A few collinear magnetic orders are tried wherever a moment survives, and the relaxation keeps the starting symmetry unless such an order lowers it. All this is at 0 K, for perfectly ordered crystals, without zero-point energy, spin–orbit coupling, a Hubbard U or long-range dispersion forces."}, "structure": {"cell": {"a": 3.974}, "sites": [["Pd", "3c", 0, 0.5, 0.5], ["Sn", "1a", 0, 0, 0]], "relaxed_in": "PBEsol", "starting_structure": "a measured one from the Crystallography Open Database", "before_relaxation": {"space_group": "Pm-3m", "cell": {"a": 3.967}, "sites": [["Pd", "3c", 0, 0.5, 0.5], ["Sn", "1a", 0, 0, 0]]}}, "values": {"volume_Å3_per_atom": 15.69, "density_g_per_cm3": 11.59, "formation_energy_eV_per_atom": -0.543, "band_gap_eV": 0.0, "magnetic_order": "none"}, "measured": ["Measured at an unlisted temperature: a = 3.967 Å (Shelton et al., The Canadian Mineralogist 19, 599, 1981; COD 9004160). The relaxed volume is 0.5% larger."], "notes_on_the_results": {"notes": ["Relaxed Pd₃Sn: space group Pm-3m, 4 atoms in the primitive cell, 15.69 Å³ per atom, 11.59 g/cm³", "Neighbours: Pd has 8 Pd at 2.81 Å and 4 Sn at 2.81 Å [cuboctahedron]. Sn has 12 Pd at 2.81 Å [cuboctahedron]. The shortest Sn–Sn distance is 3.97 Å.", "Formation energy: −0.543 eV per atom, from fcc Pd (space group Fm-3m) and white Sn (space group I4_1/amd; PBEsol puts this form 26 meV per atom lower than grey Sn).", "Magnetism: no moments. No lower state came from starting with parallel spins.", "Band gap (PBEsol): none, as the valence and conduction bands overlap, by at least 0.50 eV. The density of states at the Fermi level, averaged over about 0.1 eV, is 0.22 per eV per atom."]}, "run_times": {"this_calculation": ["PBEsol single point, 4 runs (4 atoms): from 3 s (500 k-points, light settings) to 5 s (500 k-points, spin-polarised, light settings) on 4 vCPUs, summing to 17 s.", "PBEsol relaxation, 2 runs (4 atoms): 5 s (9×9×9 k-mesh, 5 steps) and 11 s (3,456 k-points, 4 steps) on 4 vCPUs.", "PBEsol single point with band energies, 4 runs (4 atoms, 686 k-points): from 4 s (bands at 15 k-points) to 9 s (bands at 386 k-points) on 4 vCPUs, summing to 22 s.", "Together these used 3.7 vCPU-minutes."]}}